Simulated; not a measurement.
{"formula": "YPd3Zn2", "space_group": "P6_3/mmc", "property": "Bader charges", "method": {"name": "r²SCAN, with Bader's analysis of the density", "program": "our DFT code", "known_error": "In our tests on over 100 crystals, our DFT code's and VASP's mean charges of an element differed by 0.01 e in the median, and by about 0.3 e at most, in perchlorates, where our DFT code's match a calculation with all the electrons."}, "notes": ["Sites are numbered by element in the order of the structure's list, and are given only where an element's atoms differ by 0.05 e or more.", "A Bader charge is not an oxidation state: in a salt it's usually smaller, and in an alloy it also counts how the atoms share the space.", "Our own script averages the atoms' charges, and gives any maximum of the density on a bond between two like atoms of a non-metal or metalloid to those atoms.", "Electrons between the atoms, as in an electride, count as an atom's unless the density has a maximum there."], "values": {"mean_charges_e": {"Y": 1.81, "Pd": -0.79, "Zn": 0.28}, "charges_of_unlike_sites_e": {"Pd1": -0.55, "Pd2": -0.91}, "mean_basin_volumes_Å3": {"Y": 14.8, "Pd": 19.8, "Zn": 13.5}}, "structure": {"cell": {"a": 4.346, "c": 12.38}, "sites": [["Y", "2b", 0, 0, 0.25], ["Pd", "2a", 0, 0, 0], ["Pd", "4f", "1/3", "2/3", 0.1285], ["Zn", "4f", "1/3", "2/3", 0.5784]], "relaxed_in": "r²SCAN", "starting_structure": "a calculated one from the Alexandria database"}, "ground_state": {"method": "r²SCAN", "program": "our DFT code", "energy_above_hull_meV_per_atom": 14, "magnetic_order": "none"}, "run_times": {"this_property": ["Our DFT code, r²SCAN single point with Bader charges (12 atoms, 576 k-points): 29 s on 4 vCPUs (AMD EPYC)."]}}